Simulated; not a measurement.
{"formula": "Sr2Pd6SiP", "space_group": "R-3m", "property": "optical response and colour of a metal", "method": {"name": "r²SCAN", "program": "dft", "known_error": "In our tests on 21 metals, its reflectance near 633 nm missed the measured one by 4 percentage points in the median, but by 19 to 28 in copper, TiN and AuAl₂, and in an earlier test by 38 in VN."}, "notes": ["The spectrum is that of independent particles, without local fields or spin–orbit coupling. The free electrons' damping isn't calculated, but taken as 0.1 eV. The transitions between bands are smeared by 0.1 eV, and their lifetimes, which would smooth peaks and dips, are left out.", "A reflectance is a flat surface's at normal incidence, and the colour is that of its mirror reflection in daylight. They and ε are means over polarisations. The film is free-standing and has that mean ε, and the sunlight is AM1.5G. The sphere is far smaller than the wavelength, and a value for a range is a mean over photon energy.", "The lowest plasmon is taken as the first energy at which ε₁ rises through zero with an ε₂ under 2, or under 5 if that zero is sharp. The strongest peak of energy loss can lie far higher. Over 8 eV ε₁ often grazes zero, so the plasmon can be many eV wide, and another zero could have counted. Its energy hasn't been tested against measurement."], "values": {"unscreened_plasma_energy_of_free_electrons_eV": 3.21, "least_unscreened_plasma_energy_over_polarisations_eV": 2.51, "polarisation_of_plasmon_and_onset": "across c", "lowest_plasmon_eV": 10.31, "interband_onset_eV": null, "reflectance_percent": {"450 nm": 48, "550 nm": 48, "633 nm": 47, "650 nm": 46}, "permittivity_at_633_nm": {"ε1": 2.8, "ε2": 15}, "interband_ε2": {"0.5 eV": 41, "0.75 eV": 40, "1 eV": 25, "1.25 eV": 13, "1.5 eV": 14, "2 eV": 15, "3 eV": 10, "5 eV": 4.7}, "colour_CIELAB": {"L*": 74, "a*": 0, "b*": -1, "C*": 1}, "sunlight_absorbed_by_an_opaque_piece_percent": 48, "daylight_through_a_10_nm_film_percent": 30, "width_of_hyperbolic_range_eV": 0.0, "absorption_of_a_small_sphere_in_water_um2_per_um3": {"400 to 700 nm": 20, "700 to 1350 nm": 8.1}, "mean_interband_ε2_from_800_to_2500_nm": 26}, "structure": {"cell": {"a": 6.478, "c": 16.295}, "sites": [["Sr", "6c", 0, 0, 0.2826], ["Pd", "18h", 0.1418, 0.8582, 0.11], ["Si", "3a", 0, 0, 0], ["P", "3b", 0, 0, 0.5]], "relaxed_in": "r²SCAN", "starting_structure": "a calculated one from the Alexandria database"}, "ground_state": {"method": "r²SCAN", "program": "dft", "energy_above_hull_meV_per_atom": 31, "magnetic_order": "none"}, "notes_on_the_results": {"notes": ["The free electrons' plasma energy is 3.21 eV (3.5 across c and 2.5 along c). The plasmon is given for light polarised across c, where the crystal conducts best. That polarisation's ε₁ first rises through zero at 1.56 eV, but with an ε₂ of 12 that is too damped to count as a plasmon. The lowest zero that is sharp, or has little loss, is the plasmon at 10.31 eV.", "For light polarised across c, the ε₂ of the transitions between bands is already over 1 at 0.3 eV, the lowest energy that is looked at, so no onset is given. A clear window, in which it stays under 1 just above the plasmon, is looked for only where the plasmon lies under 5 eV.", "At 633 nm, depending on the polarisation, it reflects 46% across c and 49% along c, a contrast of 3 points.", "Between 0.5 and 5 eV, a small sphere of it in water absorbs with its most prominent peak at 3.98 eV, where its cross-section for each volume is 71 μm² per μm³ and ε is −1.3 + 4.5i for the polarisation that absorbs most. The sphere's plasmon needs ε₁ near −3.5 and a small ε₂.", "From 1.14 eV to 1.55 eV, ε₁ is negative for one polarisation and positive for another, and that is the widest of several such stretches. But to count as hyperbolic it has to be larger in size than ε₂ in both, and no such range is 0.05 eV wide. Within that stretch it comes nearest at 1.25 eV, where ε is −7.2 + 14i across c and 5.7 + 12i along c."]}, "run_times": {"this_property": ["r²SCAN single point with independent-particle optics (10 atoms, 7×7×7 k-mesh, 168 bands, k·p interpolation between the k-points): 99 s on 4 vCPUs (AMD EPYC)."]}}